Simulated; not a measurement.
{"formula": "Cu2O2F", "space_group": "C2/c", "property": "relaxed structure and formation energy", "method": {"name": "r²SCAN", "program": "dft", "known_error": "On oxides and halides in our tests, it missed measured formation enthalpies by 0.07 eV per atom and volumes by 1% on average. Its competing phases and elements may have used one too. Put on one zero, their energies agreed within 0.13 meV per atom in nine of ten, but about one magnetic run in fifty ended in another state."}, "notes": ["The hull is built from a list of measured and predicted phases of these elements, in the same method. Most of those were relaxed by a learned potential and then loosely by DFT, which in a few left the potential's cell as it was.", "In our tests the cohesive energies of 22 transition metals missed by 0.4 eV per atom on average, and a compound carries its elements' errors in proportion.", "The formation energy is relative to fcc Cu, O₂ molecules and F₂ molecules.", "Our list of phases has no other structure of this formula, so none was compared.", "Without a U, r²SCAN can turn an insulating oxide or halide with moments into a metal.", "r²SCAN can give a metal moments that are too large, or that the real one lacks, and can choose the wrong order."], "caution": "Some of these results are doubtful; see the notes after them.", "structure": {"cell": {"a": 9.652, "b": 4.649, "c": 6.629, "beta": 132.15}, "sites": [["Cu", "8f", 0.1764, 0.0078, 0.0269], ["O", "8f", 0.1754, 0.177, 0.7707], ["F", "4e", 0, 0.2657, 0.25]], "relaxed_in": "r²SCAN", "before_relaxation": {"source": "a calculated one from the Alexandria database", "space_group": "C2/c", "cell": {"a": 10.166, "b": 4.616, "c": 6.66, "beta": 130.76}, "sites": [["Cu", "8f", 0.1744, 0.0068, 0.0248], ["O", "8f", 0.1758, 0.1842, 0.7712], ["F", "4e", 0, 0.2586, 0.25]]}}, "values": {"formation_energy_eV_per_atom": -0.931, "energy_above_hull_meV_per_atom": 89, "cohesive_energy_eV_per_atom": 3.8, "band_gap_eV": 0.0, "states_at_fermi_level_per_eV_per_atom": 0.14, "unenhanced_sommerfeld_coefficient_mJ_per_K2_per_mol_of_atoms": 0.32, "density_g_per_cm3": 5.36, "volume_Å3_per_atom": 11.03, "magnetic_order": "antiferromagnetic", "kind_of_order_is_decided_in_this_method": true, "net_moment_μB_per_formula_unit": 0.0, "dimensions_of_bonding": 3, "is_polar": false, "nearest_neighbours_Å": {"Cu–O": 1.84, "Cu–F": 1.92}, "neighbours": {"Cu": "4 O (3 at 1.84 to 1.87 and 1 at 2.66 Å), 2 F at 1.92 and 2.65 Å and 3 Cu (1 at 2.81, 1 at 2.88 and 1 at 2.93 Å) [1 more F at 3.15 Å]", "O": "4 Cu (3 at 1.84 to 1.87 and 1 at 2.66 Å)", "F": "4 Cu (2 at 1.92 and 2 at 2.65 Å, the nearest two 97° apart)"}, "lowest_mixture_of_other_formulas": [{"formula": "Cu2OF2", "space_group": "C2/c", "share_of_atoms": 0.5, "formation_energy_eV_per_atom": -1.414, "structure_is_from": "our own calculations"}, {"formula": "Cu3O4", "space_group": "P2_1/c", "share_of_atoms": 0.467, "formation_energy_eV_per_atom": -0.668, "structure_is_by_analogy": true}, {"formula": "O2", "space_group": "C2/m", "share_of_atoms": 0.033, "formation_energy_eV_per_atom": -0.028, "structure_is_from": "the Materials Project"}], "energy_above_that_mixture_meV_per_atom": 89}, "notes_on_the_results": {"notes": ["DFT reaches this structure both by itself and after a learned potential has taken the relaxation's first steps. No distortion of lower symmetry was looked for, except any that an order of spins or orbitals brings, so the crystal may be unstable against one.", "The states at the Fermi level are averaged over about 0.1 eV. Its bands overlap so little that this average may be what gives it most of them, so they and the Sommerfeld coefficient are only rough.", "Through its 4 O and 2 F, Cu shares a face with 1 Cu, edges with 3 Cu, and corners with 9 Cu (Cu–O/F–Cu 123 to 141°).", "It has no gap, as the valence and conduction bands overlap, by at least 0.19 eV."]}, "run_times": {"relaxation_and_ground_state": ["The learned potential PET-MAD, first guess at the structure, which DFT may not use (10 atoms): 20 s on 4 vCPUs (AMD EPYC).", "r²SCAN single point, 9 runs (10 atoms): from 10 s (256 k-points, light settings) to 34 s (256 k-points, spin-polarised, light settings) on 4 vCPUs (AMD EPYC), summing to 3.4 min.", "r²SCAN single point, 11 runs: from 8 s (10 atoms, 256 k-points, spin-polarised, light settings) to 33 s (10 atoms, 864 k-points, spin-polarised) on 16 vCPUs (AMD EPYC), summing to 2.6 min.", "r²SCAN relaxation, 6 runs (10 atoms): from 6 s (144 k-points, 2 steps) to 51 s (320 k-points, spin-polarised, 9 steps) on 16 vCPUs, summing to 2.6 min.", "r²SCAN single point with band energies, 3 runs (10 atoms, 864 k-points, spin-polarised): from 32 s (bands at 23 k-points) to 54 s (bands at 554 k-points) on 16 vCPUs (AMD EPYC), summing to 2.0 min.", "Together these used 2.2 vCPU-hours."]}}